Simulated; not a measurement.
{"formula": "SiO2", "space_group": "P4_12_12", "property": "electric field gradients and quadrupole couplings", "method": {"name": "r²SCAN", "program": "dft", "known_error": "In our tests on 74 crystals, 83 quadrupole couplings of various elements lay typically 10% from the measured ones, and within 25% four times in five, though small ones can be far off."}, "notes": ["The gradients are for atoms at rest. Vzz is the tensor's principal value of largest size. A coupling is the size of eQVzz/h, for the isotope's tabulated quadrupole moment Q (Stone, IAEA, INDC(NDS)-0833, 2021).", "The remaining notes are on the crystal's structure and ground state.", "A real form can lie above another if it is made at high pressure or temperature. DFT can also misrank two forms, as r²SCAN puts rutile above anatase, and hcp Co above bcc.", "The gap in r²SCAN is typically 20 to 30% too narrow, by our tests."], "caution": "Some of these results are doubtful; see the notes after them.", "structure": {"cell": {"a": 4.982, "c": 6.921}, "sites": [["Si", "4a", 0.1979, 0.1979, 0], ["O", "8b", 0.1086, 0.7617, 0.4311]], "relaxed_in": "r²SCAN", "starting_structure": "a calculated one from the Materials Project"}, "values": {"sites": {"Si": {"Vzz_1e21_V_per_m2": -0.35, "asymmetry": 0.97}, "O": {"Vzz_1e21_V_per_m2": 9.15, "asymmetry": 0.16, "Vzz_axis": "at 17° to its shortest bond (to Si)", "isotope": "17O", "quadrupole_coupling_size_MHz": 5.66, "highest_NQR_line_MHz": 1.69}}}, "measured": ["The measured quadrupole coupling of its O atoms is 5.3 MHz, for ¹⁷O (quoted by Maher, thesis, 2012).", "The measured asymmetry of the field gradient of its O atoms is 0.125 (quoted by Maher, thesis, 2012)."], "ground_state": {"method": "r²SCAN", "program": "dft", "energy_above_hull_meV_per_atom": 7, "magnetic_order": "none"}, "notes_on_the_results": {"notes": ["By Löwdin's projections, O's p orbital along the axis of Vzz holds 1.59 electrons, and the two across it 1.82 each on average. These counts move charge from anions to cations, so they compare only between sites with like neighbours, and to about 0.03 electron. In our tests such counts followed large changes of a gradient, but not always those of about 10%.", "Where the asymmetry is near 1, Vzz's sign and axis say little.", "The remaining notes are on the crystal's structure and ground state.", "The crystal's relaxation began in space group P2_12_12_1 with 24 atoms in the primitive cell, and ended within 0.03 Å of the higher symmetry of space group P4_12_12.", "The crystal lies 7 meV per atom above another structure of this formula, a measured one (COD 9005017) in space group P3_221."]}, "run_times": {"this_property": ["r²SCAN single point with electric field gradients (12 atoms, 216 k-points): 7 s on 4 vCPUs (AMD EPYC).", "r²SCAN single point (12 atoms, 216 k-points): 9 s on 4 vCPUs (AMD EPYC).", "Together these used 64 vCPU-seconds."]}}